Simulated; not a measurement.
{"series": "C adatoms on metals' bcc (110) faces", "what_changes": "the substrate's metal", "about": "These values are gathered from the members' own records, and the series may have further members that aren't given here. A pair of members is compared in the methods that have both. The methods disagree on it if two put it in opposite orders, each by more than any stated margin, and it's otherwise too close to tell if one is within that margin. Signs are counted likewise. A percentage is null where the mean size is within the margin. Agreement between methods doesn't show that they're right.", "quantities": [{"quantity": "adsorption energy, in eV", "methods_and_checks": ["Plane-wave PAW in the DFT code. Sites and paths were searched on a learned potential that was corrected to each member's first method, and were converged in every semilocal one, while any hybrid's values are single points. An adsorption energy is from the clean slab and the free atom, and is negative where the atom binds. Against 26 measured adsorption energies of metal atoms, nearly all on metals, r²SCAN+rVV10's median error is 26% (0.53 eV; always guessing the measured median gives 15%), and it binds too strongly in 21. That misses our mark of 10%."], "members": [{"member": "V(110)", "note": "Its own record lists a doubt.", "PBEsol": -9.19, "r²SCAN+rVV10": -8.492, "RPBE": -8.271}, {"member": "Fe(110)", "RPBE": -7.575, "r²SCAN+rVV10": -7.724}, {"member": "Nb(110)", "note": "Its own record lists a doubt, and the adatom is only metastable on the surface.", "r²SCAN+rVV10": -8.513, "PBEsol": -8.923, "RPBE": -8.033}, {"member": "Mo(110)", "r²SCAN+rVV10": -7.905, "PBEsol": -8.48, "RPBE": -7.511}, {"member": "Ta(110)", "note": "Its own record lists a doubt.", "r²SCAN+rVV10": -9.145, "PBEsol": -9.506, "RPBE": -8.607}, {"member": "W(110)", "r²SCAN+rVV10": -8.122, "PBEsol": -8.637, "RPBE": -7.729}], "agreement": {"margin": 0.02, "all methods": {"on_each_member's_sign": {"agree": 6, "disagree": 0}, "on_each_pair's_order": {"agree": 13, "disagree": 2}}, "RPBE against r²SCAN+rVV10": {"on_each_member's_sign": {"agree": 6, "disagree": 0}, "on_each_pair's_order": {"agree": 13, "disagree": 2}, "mean_difference": 0.363, "mean_absolute_difference_as_percent_of_the_mean_size": 4.4, "mean_absolute_difference_in_changes_between_members_as_percent_of_their_mean_size": 29.3}, "PBEsol against r²SCAN+rVV10": {"on_each_member's_sign": {"agree": 5, "disagree": 0}, "on_each_pair's_order": {"agree": 9, "disagree": 1}, "mean_difference": -0.512, "mean_absolute_difference_as_percent_of_the_mean_size": 6.1, "mean_absolute_difference_in_changes_between_members_as_percent_of_their_mean_size": 29.2}}}, {"quantity": "barrier for hopping, in the easiest direction, in eV", "methods_and_checks": ["Plane-wave PAW in the DFT code. Sites and paths were searched on a learned potential that was corrected to each member's first method, and were converged in every semilocal one, while any hybrid's values are single points. A barrier for hopping is the highest saddle on the lowest route that was found from the adatom's lowest site to a copy of it, less that site's energy. On flat faces, mostly of metals, r²SCAN+rVV10's barriers have a median error of 26% against 87 measurements, which misses our mark of 20%."], "members": [{"member": "Fe(110)", "RPBE": 1.024, "r²SCAN+rVV10": 1.025}, {"member": "Mo(110)", "r²SCAN+rVV10": 1.1, "PBEsol": 1.189, "RPBE": 1.007}, {"member": "Ta(110)", "note": "Its own record lists a doubt.", "r²SCAN+rVV10": 1.695, "PBEsol": 1.663, "RPBE": 1.718}, {"member": "W(110)", "r²SCAN+rVV10": 1.121, "PBEsol": 1.189, "RPBE": 1.045}], "agreement": {"margin": 0.02, "r²SCAN+rVV10 against RPBE": {"on_each_member's_sign": {"agree": 4, "disagree": 0}, "on_each_pair's_order": {"agree": 5, "disagree": 0, "too_close_to_tell": 1}, "mean_difference": 0.0368, "mean_absolute_difference_as_percent_of_the_mean_size": 4.0, "mean_absolute_difference_in_changes_between_members_as_percent_of_their_mean_size": 19.6}, "PBEsol against RPBE": {"on_each_member's_sign": {"agree": 3, "disagree": 0}, "on_each_pair's_order": {"agree": 2, "disagree": 0, "too_close_to_tell": 1}, "mean_difference": 0.0903, "mean_absolute_difference_as_percent_of_the_mean_size": 10.1, "mean_absolute_difference_in_changes_between_members_as_percent_of_their_mean_size": 33.3}}}]}